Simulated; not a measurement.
{"formula": "Ba3Ge5", "space_group": "Cmcm", "property": "surface energy and work function", "of": {"face": "(0 0 1)", "terminations": ["2 Ba, with Ge at 0.76 Å beneath it as cut", "Ge, with BaGe3 at 1.84 Å beneath it as cut"]}, "method": {"name": "r²SCAN on a slab", "program": "dft", "known_error": "In our r²SCAN tests, work functions were 0.2 eV too low on average and up to 0.7 (37 faces of 16 crystals), and five elements' mean surface energies within 21% of measurement; compounds' are untested."}, "notes": ["The surface stress is rough: in our test on one face of a metal, it went from 0.8 to 1.9 N/m with the mesh and the thickness.", "The cut breaks 26.7 Ba–Ge (3.38 to 3.60 Å) bonds per nm², for the two new faces together.", "The slab's two sides differ, so its energy and stress are their means, and any pair of numbers is in the order of the terminations.", "The slab is bare and stoichiometric. A learned potential (PET-OMat) chose its cut and starting positions, from which r²SCAN relaxed it, with its middle held. A reconstruction may have been missed, and no other thickness was tried."], "caution": "Some of these results are doubtful; see the notes after them.", "values": {"mean_surface_energy_J_per_m2": 0.72, "work_function_eV": [2.3, 3.91], "mean_tensile_surface_stress_averaged_over_directions_N_per_m": 0.5, "outer_atoms_move_out_from_slab_middle_A": [{"Ba": -0.15}, {"Ge": -0.04}]}, "structure": {"cell": {"a": 10.362, "b": 8.686, "c": 10.388}, "sites": [["Ba", "4c", 0, 0.1544, 0.25], ["Ba", "8e", 0.2892, 0, 0], ["Ge", "4c", 0, 0.5716, 0.25], ["Ge", "8f", 0, 0.2045, 0.5732], ["Ge", "8g", 0.1785, 0.7843, 0.25]], "relaxed_in": "r²SCAN", "starting_structure": "a calculated one from the Materials Project", "slab": {"atoms": 16, "thickness_A": 10.4, "surface_cell": {"a": 6.76, "b": 6.76, "gamma": 100.1}}}, "ground_state": {"method": "r²SCAN", "program": "dft", "energy_above_hull_meV_per_atom": 13, "magnetic_order": "none"}, "notes_on_the_results": {"notes": ["Another cut of this face, which the learned potential puts about as low or lower, wasn't calculated to the end or failed a check."]}, "run_times": {"this_property": ["The learned potential PET-OMat, first guess at the structure, which DFT may not use (16 atoms): 10 s on 4 vCPUs (Intel Xeon).", "The learned potential PET-OMat, screening and relaxations of candidate slabs, 3 runs (at most 112 atoms): from 32 s (1 face) to 2.9 min (13 faces) on 16 vCPUs, summing to 4.4 min.", "r²SCAN relaxation in a fixed cell, 5 runs (cell with vacuum): from 36 s (16 atoms, 36 k-points, 5 steps) to 67 s (32 atoms, 24 k-points, 6 steps) on 16 vCPUs (AMD EPYC), summing to 4.7 min.", "r²SCAN single point, 9 runs: from 19 s (16 atoms, 448 k-points) to 66 s (16 atoms, 480 k-points) on 16 vCPUs (AMD EPYC), summing to 7.0 min.", "Together these used 4.3 vCPU-hours.", "These runs were for 5 cuts of its faces together."]}}